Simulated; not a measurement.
{"series": "The residual resistivity of Cu (fcc) with Hf on sites of Cu", "what_changes": "their number", "about": "These values are gathered from the members' own records, and the series may have further members that aren't given here. A pair of members is compared in the methods that have both. The methods disagree on it if two put it in opposite orders, each by more than any stated margin, and it's otherwise too close to tell if one is within that margin. Signs are counted likewise. A percentage is null where the mean size is within the margin. Agreement between methods doesn't show that they're right.", "quantities": [{"quantity": "the residual resistivity, in µΩ·cm", "methods_and_checks": ["The Kubo–Greenwood formula on plane-wave DFT in VASP, with our own extrapolation from an added scattering rate η to none, in three random supercells of about 200 sites, with their atoms at rest after relaxations by a learned potential and then PBEsol. The cells' scatter leaves a value unsure by several per cent or more, in all the methods alike, so close members' order is unsure. We didn't calculate whether a crystal would hold so much disorder. We compared about 680 of our results with about 3 defects for each 100 sites, in PBEsol, with the dilute limit by another method and program, which they needn't match exactly. In hosts with ample carriers, about 530 defects with no spin gave a median of 0.99 times that limit, with four fifths between 0.78 and 1.22 times, and all between 0.3 and 2.5. Another 70 weak scatterers, whose limit is under 5 µΩ·cm, gave 0.8 to 2.3 times, and 34 that were run with spin 0.2 to 1.9. In semimetals and other hosts with few carriers, 46 gave 0.1 to 3.3 times. That leaves out the cases that we call unresolved and ten whose guests lay in another place, and no larger amount was compared. The functionals share these errors, so their spread is no bound on them. This method narrowly passed its lab check on crystals. r²SCAN (or PBEsol, for three with moments) was off by a factor of 1.32 on average, where our limit for passing is 1.35, against the measured residual resistivities of 21 crystals with 2 to 26% of vacancies or solutes. It gave 0.6 to 1.3 times the measured value, but 3.5 times for one nitride whose perfect crystal is unstable. It put in the right order all ten pairs that differ only in amount, and whose measured values differ by over 20%. None had interstitials or exchanged atoms, and none was of NiAl, TiN, Ru, Mo, Rh or Ir."], "members": [{"member": "2.9 for each 100 of all its sites", "r²SCAN": 25.1, "PBEsol": 25.7, "LDA": 26.0}, {"member": "12.0 for each 100 of all its sites", "r²SCAN": 106.0, "PBEsol": 106.0, "LDA": 106.0}], "agreement": {"margin": 2.0, "all methods": {"on_each_member's_sign": {"agree": 2, "disagree": 0}, "on_each_pair's_order": {"agree": 1, "disagree": 0}}, "PBEsol against r²SCAN": {"on_each_member's_sign": {"agree": 2, "disagree": 0}, "on_each_pair's_order": {"agree": 1, "disagree": 0}, "mean_difference": 0.3, "mean_absolute_difference_as_percent_of_the_mean_size": 0.5, "mean_absolute_difference_in_changes_between_members_as_percent_of_their_mean_size": 0.7}, "LDA against r²SCAN": {"on_each_member's_sign": {"agree": 2, "disagree": 0}, "on_each_pair's_order": {"agree": 1, "disagree": 0}, "mean_difference": 0.45, "mean_absolute_difference_as_percent_of_the_mean_size": 0.7, "mean_absolute_difference_in_changes_between_members_as_percent_of_their_mean_size": 1.1}}}]}